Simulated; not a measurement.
{"formula": "K3Na3VI8", "space_group": "R-3m", "property": "orbital make-up of the electronic states", "method": {"name": "r²SCAN+U+rVV10 (U = 1 eV on V), with Löwdin's projections of the states", "program": "our DFT code", "known_error": "In our tests on eleven compounds of Cr to Ni, VASP's U, which acts on other orbitals than our DFT code's, gave the d states 1 to 9 points more of the valence edge, in one made the lowest empty state another band's, and moved the d states' centre up by up to 0.4 eV and the anion's p down by up to 0.6 in the five where those were compared, while another choice of orbitals often changes a share by 10 to 60% of itself."}, "notes": ["Our DFT code projects the states on free atoms' orbitals, made orthogonal by Löwdin's method, and our own script averages over energy, so counts and shares are approximate.", "A shell's centre is the mean energy of the middle 80% of its filled states, over all its element's atoms, and its marks are the means around their 10% and 90% points. Its count includes its share of the bonds, so a formally empty shell has one too.", "Energies are from the valence-band top, and states are counted down to −17 eV. A shell may have gaps between its marks, so its centre is a mean and needn't be a level. Weight in a distant band can pull a mark far out, and the centre too.", "The U lowers the filled states of the shell that it acts on and raises the empty ones, so these figures depend on its size.", "The shares of the highest filled and the lowest empty state are means over any states that are degenerate with them. Those within 0.3 eV can differ, since a flatter band nearby can outweigh that state.", "The rest of the states lies in shells that aren't named, such as most elements' outer s, or in no orbital, as between the atoms. Most metals' empty p shells aren't projected on, so their neighbours' counts and shares take in part of that weight.", "These states are calculated without spin–orbit coupling, which would split I 5p.", "The remaining notes are on the crystal's structure and ground state.", "In our tests on five chlorides and bromides, the gap in r²SCAN with a U was up to 1.5 eV too narrow.", "r²SCAN+U+rVV10 can choose the wrong magnetic order, or give one to a crystal that really has none."], "caution": "The crystal's structure or ground state is in some doubt; see the notes after the results.", "structure": {"cell": {"a": 9.151, "c": 23.944}, "sites": [["K", "9d", 0.5, 0, 0.5], ["Na", "9e", 0.5, 0, 0], ["V", "3a", 0, 0, 0], ["I", "6c", 0, 0, 0.2585], ["I", "18h", 0.153, 0.847, 0.0688]], "relaxed_in": "r²SCAN+U+rVV10 (U = 1 eV on V)", "starting_structure": "a calculated one from the Alexandria database"}, "values": {"filled_shells": {"K 3p": {"electrons_per_atom": 6.0, "centre_eV": -13.23, "lower_mark_eV": -13.3, "upper_mark_eV": -13.1}, "V 3d": {"electrons_per_atom": 3.6, "centre_eV": -0.51, "lower_mark_eV": -2.3, "upper_mark_eV": 0.0}, "I 5p": {"electrons_per_atom": 5.7, "centre_eV": -1.69, "lower_mark_eV": -2.7, "upper_mark_eV": -1.0}}, "shares_within_0.3_eV_of_the_valence_band_top_percent": {"V 3d": 82, "I 5p": 17, "the rest": 2}, "shares_within_0.3_eV_of_the_conduction_band_bottom_percent": {"V 3d": 78, "I 5p": 15, "the rest": 7}, "shares_of_the_highest_filled_state_percent": {"V 3d": 80, "I 5p": 20, "the rest": 1}, "shares_of_the_lowest_empty_state_percent": {"V 3d": 77, "I 5p": 11, "the rest": 12}, "other_spins_edge_below_the_valence_band_top_eV": 0.73, "other_spins_edge_above_the_conduction_band_bottom_eV": 0.86, "top_and_bottom_have_opposite_spins": false}, "ground_state": {"method": "r²SCAN+U+rVV10", "program": "our DFT code", "energy_above_hull_meV_per_atom": 30, "magnetic_order": "ferromagnetic", "kind_of_order_is_decided_in_this_method": false}, "notes_on_the_results": {"notes": ["The highest energy at which K 3p holds most of the states is −13.14 eV, and the next band begins 0.90 eV above that.", "The remaining notes are on the crystal's structure and ground state.", "The magnetic order is undecided, since the lowest states are too close to rank with confidence. The spins lie 9.2 Å or more apart and hardly couple, so they would be paramagnetic at all but the lowest temperatures.", "The gap depends on the order: in r²SCAN+U+rVV10 and on the same k-points, another state, with opposed spins and no net moment, has a gap that is 0.08 eV wider."]}, "run_times": {"this_property": ["Our DFT code, r²SCAN+U+rVV10 single point with density of states (15 atoms, 4×4×4 k-mesh, 8×8×8 k-mesh for the density of states, spin-polarised): 2.9 min on 16 vCPUs (Intel Xeon)."]}}